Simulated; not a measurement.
{"formula": "Ca2TaN3", "space_group": "Cmc2_1", "property": "spontaneous polarisation and its reversal", "method": {"name": "r²SCAN, by the Berry phase along a path from a relaxed non-polar structure, at 0 K", "program": "The DFT code, with our own scripts for that structure, the path, the branch and the barrier", "known_error": "In our tests on 22 ferroelectric phases, the polarisation at 0 K was typically 28% from the one measured at finite temperature and usually too high, by half or more in all five with barriers under 5 meV per atom. At worst it was 6.6 times the measured one in SrBi₂Ta₂O₉ and 3.5 times in Sn₂P₂S₆, or 1.9 and 2.3 times other published values, which we took up only after seeing those misses. No measurement tests the barrier or the field."}, "notes": ["The polarisation is the change from the reference, a non-polar structure halfway to the reversed crystal, on the one branch that the Berry phase follows over 6 points of a path from there to the crystal, which are interpolated and not relaxed. It is the charge that this route carries, and one that moves other atoms, or turns whole molecules, can give another size or the opposite sign.", "The reference was relaxed with its symmetry held, and is given with its own axes, origin and order of sites.", "The shifts of the crystal's sites run from the reference to the crystal, and are measured from the mean of the N atoms.", "The reference is the top of the path. Another route could be easier.", "The ideal field comes from the path's steepest slope of the energy against the polarisation, with the whole crystal turning over at once. Real crystals switch at far lower fields, by moving the walls between domains, if they don't break down first.", "Of three far references that were found, DFT was given only the one that a learned potential, PET-OMat, chose after relaxing each itself. No value here is the potential's.", "References were sought only in the crystal's primitive cell. An antipolar order that needs a larger cell wasn't tried, and could lie far lower, even below the crystal.", "The values leave out spin–orbit coupling.", "The remaining notes are on the crystal's structure and ground state.", "The gap in r²SCAN is typically 20 to 30% too narrow, by our tests.", "With spin–orbit coupling a gap in r²SCAN is usually too narrow, so it needn't be nearer the real one than the gap without."], "caution": "Some of these results are doubtful; see the notes after them.", "structure": {"cell": {"a": 11.34, "b": 6.696, "c": 5.123}, "sites": [["Ca", "8b", 0.1648, 0.1637, 0], ["Ta", "4a", 0, 0.3408, 0.4668], ["N", "4a", 0, 0.3747, 0.0876], ["N", "8b", 0.1428, 0.1914, 0.5249]], "relaxed_in": "r²SCAN", "starting_structure": "a calculated one from the Alexandria database"}, "values": {"spontaneous_polarisation_μC_per_cm2": 55.4, "switching_barrier_upper_bound_meV_per_atom": 50.0, "polar_well_depth_upper_bound_meV_per_atom": 50.0, "ideal_switching_field_upper_bound_MV_per_cm": 14.7, "its_components_along_the_axes_μC_per_cm2": {"c": -55.4}, "quanta_between_branches_μC_per_cm2": {"c": 42.2}, "shifts_along_the_polarisation_Å": {"Ca": 0.23, "Ta": 0.4, "N1": -0.21, "N2": 0.11}, "reference_band_gap_eV": 2.09, "reference_energy_above_the_crystal_meV_per_atom": 50.0, "reference_structure": {"space_group": "Cmcm", "cell": {"a": 11.543, "b": 6.961, "c": 4.622}, "sites": [["Ca", "8g", 0.165, 0.1597, 0.25], ["Ta", "4c", 0, 0.6585, 0.25], ["N", "4c", 0, 0.3674, 0.25], ["N", "8g", 0.141, 0.8058, 0.25]]}}, "ground_state": {"method": "r²SCAN", "program": "dft", "energy_above_hull_meV_per_atom": 0, "magnetic_order": "none"}, "notes_on_the_results": {"notes": ["The path has a gap at every point that was calculated.", "The search went on to far references, which take a large shear, or a shift of over 1.2 Å for some atom or 0.56 Å as a root mean square. Their paths' values are printed only for comparison, since a real crystal may well not switch by so long a route.", "A far one, in space group P2_12_12, lies 643 meV per atom above the crystal. Its unrelaxed path's barrier is 902 meV per atom, and it carries 13.2 μC/cm²."]}, "run_times": {"this_property": ["r²SCAN relaxation, 4 runs (12 atoms, 48 k-points): from 10 s (2 steps) to 56 s (14 steps) on 4 vCPUs, summing to 91 s.", "r²SCAN single point, 2 runs (12 atoms): 12 s (192 k-points) and 13 s (200 k-points) on 4 vCPUs (AMD EPYC).", "r²SCAN single point with band energies, 5 runs (12 atoms, 48 k-points): from 6 s (bands at 12 k-points) to 20 s (bands at 63 k-points) on 4 vCPUs, summing to 60 s.", "r²SCAN single point with Berry-phase polarisation, 17 runs (12 atoms): from 10 s (175 k-points) to 39 s (252 k-points) on 4 vCPUs (AMD EPYC), summing to 6.3 min.", "The learned potential PET-OMat, screening of polarisation-switching paths (12 atoms, 3 paths): 18 s on 4 vCPUs (AMD EPYC).", "Together these used 38 vCPU-minutes."]}}